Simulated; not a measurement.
{"material": "BiAl₀.₅Sc₀.₅O₃/Ba₀.₅Ca₀.₅Hf₀.₂₅Ti₀.₇₅O₃ on BiAl₀.₅Sc₀.₅O₃(001)", "family": "junctions of perovskite oxides", "design": {"substrate": "BiAl0.5Sc0.5O3", "face": "001", "first": "BiAl0.5Sc0.5O3", "second": "Ba0.5Ca0.5Hf0.25Ti0.75O3"}, "junction": "BiAl₀.₅Sc₀.₅O₃/Ba₀.₅Ca₀.₅Hf₀.₂₅Ti₀.₇₅O₃ on BiAl₀.₅Sc₀.₅O₃(001)", "structure": "perovskite", "substrate": "BiAl₀.₅Sc₀.₅O₃", "face": "(001)", "method": {"program": "dft", "version": "0.2.0 for most permittivities and relaxations of superlattices", "settings": "PAW at 520 eV. Each layer is relaxed in r²SCAN as a strained bulk crystal. Its band edges are those of a dielectric-dependent hybrid, which is PBE0 with its share of exact exchange set once to the inverse of the layer's electronic permittivity in r²SCAN. r²SCAN adds the shifts from a finer k-mesh and from spin–orbit coupling. The potentials at the atoms of an r²SCAN superlattice line up the two layers, whose middles are held while the interfaces relax, and the barriers are the mean of its two interfaces'."}, "check_against_measurements": {"summary": "The barrier for holes was compared with five measured junctions (Schafranek et al., 2011; Treske et al., 2015; Baniecki et al., 2017; Kim et al., 2019; Hoffmann et al., 2026), which are too few for a verdict. Two of the five are photoemission values that their authors think 0.3 and 0.4 eV too small, and two more junctions were left out since laboratories disagree. Its mean error was 0.58 eV in a value, more than the measured values' mean size of 0.34 eV, and 0.43 eV in a change between two junctions, which beats predicting no change (0.73 eV) only through one of the five. Two barriers calculated as 1.1 eV were measured as 0.16 and 0.30 eV, and one calculated as −0.54 eV as 0.15 eV. HSE06, which hadn't been chosen beforehand, did better on the same five, with 0.37 eV in a value and 0.16 eV in a change. The barrier for electrons did worse than predicting no change, with a mean error of 1.2 eV on six junctions, whose values were derived from valence offsets and gaps, or from tunnelling fits that their authors call underestimates (Kim et al., 2017 and 2019; Cho et al., 2021). Alloys and the gaps are unchecked.", "properties": {"barrier for holes": {"bar": "missed, with too few cases, an error in a change of 0.43 eV, against a bar of 0.35 and 0.73 for predicting no change, and an error in a value of 0.58 eV, against a bar of 0.17", "least_change_taken_as_resolved": "0.75 eV"}}, "failed": {"barrier for electrons": "an error in a change of 0.83 eV, against a bar of 0.13 and 0.27 for predicting no change"}}, "warnings": "An alloy is one small ordered cell, the interfaces are undoped, and the atoms don't vibrate. Whether a layer could be grown, or would relax its strain, separate or take another structure, is untested. Each bulk layer keeps a centre of inversion, so a ferroelectric is calculated unpolarised. The superlattice's free planes can polarise. In five junctions with a titanate, barring their moves in the plane changed the r²SCAN line-up by up to 0.05 eV. Relaxed in the DFT code's r²SCAN, eleven alloys' lattice constants lay from 0.1% below to 0.8% above the interpolated ones, so an alloy's strains can be out by that much. Two B cations in equal amounts are in rock-salt order, whose gap may be far from a random alloy's. The layers share an AO plane at one interface and a BO₂ plane at the other, and the barriers are the mean of the two. Those planes leave no charge even where the cations' valences differ, so any electron gas is left out.", "definitions": "The barrier for electrons is the second layer's conduction edge less the first's, and that for holes is the first's valence edge less the second's. Of the four methods, the last is the result, and the only one that the check against measurements speaks of. The substrate only sets the lattice in the plane. Strain is positive under tension, against a lattice that in an alloy is interpolated linearly between calculated ones.", "barriers_from_the_first_layer_into_the_second_eV": {"r²SCAN": {"electrons": -1.68, "holes": 1.071}, "HSE06": {"electrons": -1.408, "holes": 1.262}, "dielectric-dependent hybrid": {"electrons": -1.384, "holes": 1.315}, "that hybrid with spin–orbit coupling": {"electrons": -0.801, "holes": 1.26}}, "calculated_alignment": "staggered (type II)", "layers": [{"material": "BiAl₀.₅Sc₀.₅O₃", "is_an_ordered_model_of_an_alloy": true, "strains_along_the_cell_vectors_in_the_plane_percent": [0.0, 0.0], "principal_strains_in_the_plane_percent": [-0.0, -0.0], "strain_along_the_growth_percent": -0.04, "mean_bonds_A": {"Al–O": 1.93, "Sc–O": 2.105}, "mean_B_O_B_angles_degrees": {"in the plane": 150.8, "across the plane": 151.0}, "electronic_permittivity_r2scan": 6.18, "share_of_exact_exchange": 0.162, "orbitals_of_the_edges_r2scan": {"valence": {"O 2s": 0.006, "O 2p": 0.828, "Sc 3d": 0.007, "Bi 6s": 0.145}, "conduction": {"O 2s": 0.134, "O 2p": 0.163, "Sc 4s": 0.006, "Sc 3d": 0.089, "Bi 6p": 0.603}}, "gap_eV": {"r²SCAN": 3.009, "HSE06": 3.631, "dielectric-dependent hybrid": 3.709, "that hybrid with spin–orbit coupling": 3.158}, "structure_before_relaxing_A": {"symbols": ["O", "O", "O", "O", "O", "O", "O", "O", "O", "O", "O", "O", "Al", "Sc", "Sc", "Al", "Bi", "Bi", "Bi", "Bi"], "cell": [[5.523, 0.0, 0.0], [0.0, 5.523, 0.0], [0.0, 0.0, 7.811]], "positions": [[1.242675, 1.518825, -0.195268], [4.004175, 1.242675, 0.195268], [1.518825, 4.280325, -0.195268], [4.280325, 4.004175, 0.195268], [0.276161, 0.0, 1.95275], [2.485339, 2.7615, 1.95275], [1.242675, 1.518825, 4.100768], [4.004175, 1.242675, 3.710232], [1.518825, 4.280325, 4.100768], [4.280325, 4.004175, 3.710232], [-0.276161, 0.0, 5.85825], [3.037661, 2.7615, 5.85825], [0.0, 0.0, 0.0], [2.7615, 2.7615, 0.0], [0.0, 0.0, 3.9055], [2.7615, 2.7615, 3.9055], [2.7615, 0.0, 1.95275], [0.0, 2.7615, 1.95275], [2.7615, 0.0, 5.85825], [0.0, 2.7615, 5.85825]]}, "structure_after_relaxing_A": {"symbols": ["O", "O", "O", "O", "O", "O", "O", "O", "O", "O", "O", "O", "Al", "Sc", "Sc", "Al", "Bi", "Bi", "Bi", "Bi"], "cell": [[5.523, 0.0, 0.0], [0.0, 5.523, 0.0], [-0.019033, 0.0, 7.807502]], "positions": [[1.005604, 1.598786, 7.492041], [3.972043, 1.088526, 0.381877], [1.531923, 4.434474, 7.425625], [4.498362, 3.924214, 0.315461], [0.486954, 0.107972, 1.865499], [2.265029, 2.869472, 2.038251], [1.201027, 1.672974, 4.285628], [3.776621, 1.162714, 3.58829], [1.727345, 4.360286, 4.219212], [4.30294, 3.850026, 3.521874], [5.017012, -0.107972, 5.942002], [3.238937, 2.653528, 5.76925], [-0.0, -0.0, -0.0], [2.7615, 2.7615, 0.0], [-0.009517, -0.0, 3.903751], [2.751983, 2.7615, 3.903751], [2.791924, -0.214702, 2.003742], [-0.039941, 2.546798, 1.900008], [2.712043, 0.214702, 5.803759], [0.020907, 2.976202, 5.907493]]}}, {"material": "Ba₀.₅Ca₀.₅Hf₀.₂₅Ti₀.₇₅O₃", "is_an_ordered_model_of_an_alloy": true, "strains_along_the_cell_vectors_in_the_plane_percent": [-1.15, -1.15], "principal_strains_in_the_plane_percent": [-1.15, -1.15], "strain_along_the_growth_percent": 1.62, "mean_bonds_A": {"Hf–O": 2.059, "Ti–O": 1.967}, "mean_B_O_B_angles_degrees": {"in the plane": 165.9, "across the plane": 165.5}, "electronic_permittivity_r2scan": 5.36, "share_of_exact_exchange": 0.187, "orbitals_of_the_edges_r2scan": {"valence": {"O 2p": 0.965, "Ba 5p": 0.028}, "conduction": {"O 2p": 0.008, "Ti 3d": 0.988}}, "gap_eV": {"r²SCAN": 2.401, "HSE06": 3.485, "dielectric-dependent hybrid": 3.639, "that hybrid with spin–orbit coupling": 3.617}, "structure_before_relaxing_A": {"symbols": ["O", "O", "O", "O", "O", "O", "O", "O", "O", "O", "O", "O", "Hf", "Ti", "Ti", "Ti", "Ba", "Ca", "Ba", "Ca"], "cell": [[5.523, 0.0, 0.0], [0.0, 5.523, 0.0], [0.0, 0.0, 7.955807]], "positions": [[1.242675, 1.518825, -0.1989], [4.004175, 1.242675, 0.1989], [1.518825, 4.280325, -0.1989], [4.280325, 4.004175, 0.1989], [0.276143, 0.0, 1.988952], [2.485357, 2.7615, 1.988952], [1.242675, 1.518825, 4.176804], [4.004175, 1.242675, 3.779003], [1.518825, 4.280325, 4.176804], [4.280325, 4.004175, 3.779003], [-0.276143, 0.0, 5.966855], [3.037643, 2.7615, 5.966855], [0.0, 0.0, 0.0], [2.7615, 2.7615, 0.0], [0.0, 0.0, 3.977903], [2.7615, 2.7615, 3.977903], [2.7615, 0.0, 1.988952], [0.0, 2.7615, 1.988952], [2.7615, 0.0, 5.966855], [0.0, 2.7615, 5.966855]]}, "structure_after_relaxing_A": {"symbols": ["O", "O", "O", "O", "O", "O", "O", "O", "O", "O", "O", "O", "Hf", "Ti", "Ti", "Ti", "Ba", "Ca", "Ba", "Ca"], "cell": [[5.523, 0.0, 0.0], [0.0, 5.523, 0.0], [-0.005555, 0.002699, 8.0291]], "positions": [[1.168566, 1.669968, 7.756579], [3.901054, 1.228808, -0.007563], [1.616391, 4.296891, 8.036663], [4.348878, 3.855731, 0.272521], [0.105964, 0.237975, 2.068668], [2.539246, 2.64733, 2.03411], [1.298665, 1.461267, 4.22423], [4.142447, 1.384074, 4.026706], [1.374997, 4.141625, 4.002394], [4.21878, 4.064432, 3.80487], [5.411481, -0.235276, 5.960432], [2.978199, 2.87837, 5.99499], [0.0, -0.0, -0.0], [2.7615, 2.7615, -0.0], [-0.002778, 0.00135, 4.01455], [2.758722, 2.76285, 4.01455], [2.793236, -0.030743, 2.060611], [0.065537, 2.711789, 2.119666], [2.724209, 0.033442, 5.968489], [-0.071092, 2.81391, 5.909434]]}}], "superlattice": {"thicknesses_A": {"Ba₀.₅Ca₀.₅Hf₀.₂₅Ti₀.₇₅O₃": 22.1, "BiAl₀.₅Sc₀.₅O₃": 25.4}, "atoms_held": [1, 3, 6, 8, 11, 14, 17, 20, 23, 26, 29, 31, 34, 36, 39, 42, 45, 48, 51, 53, 56, 59, 63, 66, 70, 73, 76, 79, 82, 85, 89, 92, 95, 98, 102, 105, 108, 111, 115, 118], "structure_before_relaxing_A": {"symbols": ["O", "O", "O", "O", "O", "O", "O", "O", "O", "O", "O", "O", "O", "O", "O", "O", "O", "O", "O", "O", "O", "O", "O", "O", "O", "O", "O", "O", "O", "O", "O", "O", "O", "Hf", "Hf", "Hf", "Ti", "Ti", "Ti", "Ti", "Ti", "Ti", "Ti", "Ti", "Ba", "Ba", "Ba", "Ca", "Ca", "Ca", "Ba", "Ba", "Ca", "Ca", "Ca", "O", "O", "O", "O", "O", "O", "O", "O", "O", "O", "O", "O", "O", "O", "O", "O", "O", "O", "O", "O", "O", "O", "O", "O", "O", "O", "O", "O", "O", "O", "O", "O", "O", "O", "O", "O", "O", "O", "O", "Al", "Al", "Al", "Sc", "Sc", "Sc", "Sc", "Sc", "Sc", "Sc", "Al", "Al", "Al", "Bi", "Bi", "Bi", "Bi", "Bi", "Bi", "Bi", "Bi", "Bi", "Bi", "Bi", "Bi", "Bi"], "cell": [[5.523, 0.0, 0.0], [0.0, 5.523, 0.0], [-0.077134, 0.007422, 47.454407]], "positions": [[1.096988, 1.674691, 47.181886], [1.168566, 1.669968, 7.756579], [1.163011, 1.672667, 15.785679], [3.895499, 1.231507, 8.021537], [3.889944, 1.234206, 16.050637], [1.621946, 4.294192, 0.007563], [1.616391, 4.296891, 8.036663], [1.610836, 4.29959, 16.065763], [4.343323, 3.85843, 8.301621], [4.337768, 3.861129, 16.330721], [0.105964, 0.237975, 2.068668], [0.100409, 0.240674, 10.097768], [0.094854, 0.243373, 18.126868], [2.539246, 2.64733, 2.03411], [2.533691, 2.650029, 10.06321], [2.528136, 2.652728, 18.09231], [1.298665, 1.461267, 4.22423], [1.29311, 1.463966, 12.25333], [1.287555, 1.466665, 20.28243], [4.142447, 1.384074, 4.026706], [4.136892, 1.386773, 12.055806], [4.131337, 1.389472, 20.084906], [1.374997, 4.141625, 4.002394], [1.369442, 4.144324, 12.031494], [1.363887, 4.147023, 20.060594], [4.21878, 4.064432, 3.80487], [4.213225, 4.067131, 11.83397], [4.20767, 4.06983, 19.86307], [5.411481, 5.287724, 5.960432], [5.405926, 5.290423, 13.989532], [2.978199, 2.87837, 5.99499], [2.972644, 2.881069, 14.02409], [2.967089, 2.883768, 22.05319], [0.0, -0.0, -0.0], [-0.005555, 0.002699, 8.0291], [-0.01111, 0.005398, 16.0582], [2.755945, 2.764199, 8.0291], [2.75039, 2.766898, 16.0582], [-0.002778, 0.00135, 4.01455], [-0.008333, 0.004049, 12.04365], [-0.013888, 0.006748, 20.07275], [2.758722, 2.76285, 4.01455], [2.753167, 2.765549, 12.04365], [2.747612, 2.768248, 20.07275], [2.793236, 5.492257, 2.060611], [2.787681, 5.494956, 10.089711], [2.782126, 5.497655, 18.118811], [0.065537, 2.711789, 2.119666], [0.059982, 2.714488, 10.148766], [0.054427, 2.717187, 18.177866], [2.724209, 0.033442, 5.968489], [2.718654, 0.036141, 13.997589], [5.451908, 2.81391, 5.909434], [5.446353, 2.816609, 13.938534], [5.440798, 2.819308, 21.967634], [1.004603, 1.606208, 23.71644], [0.98557, 1.606208, 31.523942], [0.966537, 1.606208, 39.331444], [3.952009, 1.095948, 24.413778], [3.932976, 1.095948, 32.22128], [3.913943, 1.095948, 40.028782], [3.972043, 1.088526, 0.381877], [1.530922, 4.441896, 23.650024], [1.511889, 4.441896, 31.457526], [1.492856, 4.441896, 39.265028], [4.478328, 3.931636, 24.347362], [4.459295, 3.931636, 32.154864], [4.440262, 3.931636, 39.962366], [4.498362, 3.924214, 0.315461], [0.46692, 0.115394, 25.8974], [0.447887, 0.115394, 33.704902], [0.428854, 0.115394, 41.512404], [2.244995, 2.876894, 26.070152], [2.225962, 2.876894, 33.877654], [2.206929, 2.876894, 41.685156], [1.180993, 1.680396, 28.317529], [1.16196, 1.680396, 36.125031], [1.142927, 1.680396, 43.932533], [3.756587, 1.170136, 27.620191], [3.737554, 1.170136, 35.427693], [3.718521, 1.170136, 43.235195], [1.707311, 4.367708, 28.251113], [1.688278, 4.367708, 36.058615], [1.669245, 4.367708, 43.866117], [4.282906, 3.857448, 27.553775], [4.263873, 3.857448, 35.361277], [4.24484, 3.857448, 43.168779], [5.016011, 5.42245, 22.166401], [4.996978, 5.42245, 29.973903], [4.977945, 5.42245, 37.781405], [4.958912, 5.42245, 45.588907], [3.218903, 2.66095, 29.801151], [3.19987, 2.66095, 37.608653], [3.180837, 2.66095, 45.416155], [-0.020034, 0.007422, 24.031901], [-0.039067, 0.007422, 31.839403], [-0.0581, 0.007422, 39.646905], [2.741466, 2.768922, 24.031901], [2.722433, 2.768922, 31.839403], [2.7034, 2.768922, 39.646905], [2.7615, 2.7615, 0.0], [-0.029551, 0.007422, 27.935652], [-0.048584, 0.007422, 35.743154], [-0.067617, 0.007422, 43.550656], [2.731949, 2.768922, 27.935652], [2.712916, 2.768922, 35.743154], [2.693883, 2.768922, 43.550656], [2.77189, 5.31572, 26.035643], [2.752857, 5.31572, 33.843145], [2.733824, 5.31572, 41.650647], [5.463025, 2.55422, 25.931909], [5.443992, 2.55422, 33.739411], [5.424959, 2.55422, 41.546913], [2.711042, 0.222124, 22.028158], [2.692009, 0.222124, 29.83566], [2.672976, 0.222124, 37.643162], [2.653943, 0.222124, 45.450664], [0.000873, 2.983624, 29.939394], [-0.01816, 2.983624, 37.746896], [-0.037193, 2.983624, 45.554398]]}, "structure_after_relaxing_A": {"symbols": ["O", "O", "O", "O", "O", "O", "O", "O", "O", "O", "O", "O", "O", "O", "O", "O", "O", "O", "O", "O", "O", "O", "O", "O", "O", "O", "O", "O", "O", "O", "O", "O", "O", "Hf", "Hf", "Hf", "Ti", "Ti", "Ti", "Ti", "Ti", "Ti", "Ti", "Ti", "Ba", "Ba", "Ba", "Ca", "Ca", "Ca", "Ba", "Ba", "Ca", "Ca", "Ca", "O", "O", "O", "O", "O", "O", "O", "O", "O", "O", "O", "O", "O", "O", "O", "O", "O", "O", "O", "O", "O", "O", "O", "O", "O", "O", "O", "O", "O", "O", "O", "O", "O", "O", "O", "O", "O", "O", "O", "Al", "Al", "Al", "Sc", "Sc", "Sc", "Sc", "Sc", "Sc", "Sc", "Al", "Al", "Al", "Bi", "Bi", "Bi", "Bi", "Bi", "Bi", "Bi", "Bi", "Bi", "Bi", "Bi", "Bi", "Bi"], "cell": [[5.523, 0.0, 0.0], [0.0, 5.523, 0.0], [-0.077134, 0.007422, 47.454407]], "positions": [[1.092145, 1.625197, 47.029944], [1.168566, 1.669968, 7.756579], [1.152277, 1.681549, 15.761858], [3.895499, 1.231507, 8.021537], [3.88239, 1.247821, 16.056008], [1.723106, 4.419841, -0.349359], [1.616391, 4.296891, 8.036663], [1.591116, 4.298176, 16.068674], [4.343323, 3.85843, 8.301621], [4.315971, 3.878926, 16.328206], [0.147198, 0.297665, 2.108686], [0.100409, 0.240674, 10.097768], [0.100338, 0.287075, 18.138089], [2.454417, 2.677815, 2.142064], [2.533691, 2.650029, 10.06321], [2.469056, 2.653766, 18.090041], [1.255005, 1.512199, 4.317675], [1.29311, 1.463966, 12.25333], [1.197263, 1.516546, 20.357146], [4.106299, 1.407998, 4.031004], [4.136892, 1.386773, 12.055806], [4.000038, 1.308424, 20.10943], [1.349995, 4.185483, 4.058157], [1.369442, 4.144324, 12.031494], [1.398562, 4.239946, 20.154961], [4.198586, 4.102599, 3.85028], [4.213225, 4.067131, 11.83397], [4.270756, 3.972414, 19.731376], [5.386828, 5.307491, 5.985127], [5.405926, 5.290423, 13.989532], [2.987124, 2.889327, 6.042719], [2.972644, 2.881069, 14.02409], [3.070502, 3.096139, 21.957659], [0.012104, -0.028856, 0.05254], [-0.005555, 0.002699, 8.0291], [-0.012462, 0.018448, 16.07299], [2.755945, 2.764199, 8.0291], [2.745518, 2.771875, 16.037423], [-0.008433, -0.038934, 4.054377], [-0.008333, 0.004049, 12.04365], [0.063049, 0.052748, 20.123385], [2.733734, 2.724935, 4.046809], [2.753167, 2.765549, 12.04365], [2.85579, 2.768856, 20.017599], [2.790408, 5.47008, 2.095312], [2.787681, 5.494956, 10.089711], [2.79474, 5.490222, 18.130993], [0.048884, 2.686751, 2.365681], [0.059982, 2.714488, 10.148766], [0.087224, 2.735511, 18.11972], [2.717305, 0.031505, 5.989106], [2.718654, 0.036141, 13.997589], [5.426307, 2.803637, 6.012519], [5.446353, 2.816609, 13.938534], [5.514808, 2.896545, 21.942211], [0.908453, 1.643035, 23.754845], [0.98557, 1.606208, 31.523942], [0.959427, 1.603959, 39.314163], [3.824856, 0.98188, 23.942937], [3.932976, 1.095948, 32.22128], [3.905564, 1.073362, 40.000672], [3.802603, 0.990399, 0.013405], [1.508642, 4.451974, 23.752251], [1.511889, 4.441896, 31.457526], [1.489068, 4.42987, 39.238027], [4.368663, 3.961024, 24.312746], [4.459295, 3.931636, 32.154864], [4.43647, 3.924276, 39.938486], [4.605478, 3.735987, 0.50828], [0.013839, 0.215432, 25.839905], [0.447887, 0.115394, 33.704902], [0.428916, 0.112988, 41.454586], [2.330338, 2.786164, 26.026057], [2.225962, 2.876894, 33.877654], [2.211515, 2.817951, 41.634854], [1.172501, 1.691116, 28.253667], [1.16196, 1.680396, 36.125031], [1.141193, 1.635197, 43.86414], [3.74477, 1.138159, 27.735553], [3.737554, 1.170136, 35.427693], [3.747461, 1.166383, 43.158644], [1.670069, 4.325175, 28.214792], [1.688278, 4.367708, 36.058615], [1.576011, 4.244765, 43.830048], [4.219676, 3.908406, 27.512731], [4.263873, 3.857448, 35.361277], [4.209818, 3.861996, 43.086701], [5.1471, 5.273146, 22.025053], [5.014055, 5.421332, 29.970931], [4.977945, 5.42245, 37.781405], [4.979552, 5.325265, 45.469349], [3.206181, 2.657849, 29.800887], [3.19987, 2.66095, 37.608653], [3.228551, 2.618914, 45.339282], [-0.016844, -0.015426, 23.918614], [-0.039067, 0.007422, 31.839403], [-0.052076, -0.005949, 39.617363], [2.702185, 2.696661, 23.960946], [2.722433, 2.768922, 31.839403], [2.704977, 2.771016, 39.627255], [2.873279, 2.789681, 0.035535], [0.034953, 0.019394, 27.953169], [-0.048584, 0.007422, 35.743154], [-0.032984, -0.058514, 43.457704], [2.746947, 2.753008, 27.929624], [2.712916, 2.768922, 35.743154], [2.706966, 2.765721, 43.481688], [3.155746, 5.202781, 26.010097], [2.752857, 5.31572, 33.843145], [2.786647, 5.332939, 41.599408], [5.662421, 2.501002, 25.806106], [5.443992, 2.55422, 33.739411], [5.453276, 2.521462, 41.506883], [2.839163, -0.143156, 22.185753], [2.773329, 0.246934, 29.765087], [2.672976, 0.222124, 37.643162], [2.734696, 0.325654, 45.450724], [0.055595, 2.995827, 29.968896], [-0.01816, 2.983624, 37.746896], [0.070833, 2.922634, 45.402032]]}}, "run_times": ["r²SCAN relaxation of a strained layer in the DFT code, 4 runs (20 atoms): 35 to 91 s each on 16 vCPUs (AMD EPYC, Intel Xeon).", "r²SCAN bands and permittivity of a strained layer in the DFT code, 2 runs (20 atoms): 90 to 117 s each on 16 vCPUs (AMD EPYC).", "r²SCAN, HSE06, dielectric-dependent hybrid and spin–orbit levels of a strained layer in the DFT code, 2 runs (20 atoms): 75 to 141 s each on 16 vCPUs (AMD EPYC).", "r²SCAN relaxation of the superlattice (120 atoms): 578 s on 16 vCPUs (AMD EPYC)."]}